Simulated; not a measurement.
{"formula": "NbC2H6SeCl5", "space_group": "Cmc2_1", "property": "effective masses", "method": {"name": "r²SCAN+rVV10 without spin–orbit coupling or phonons, as the bare bands' conductivity masses, averaged over each edge's carriers at 300 K", "program": "The DFT code and BoltzTraP2 26.3.1"}, "notes": ["A carrier's mass is the harmonic mean over directions.", "The distance to the next band is the least at one k-point, among the states within 0.1 eV of the edge.", "Values are capped at 50 mₑ. A heavier mass is only rough, and the interpolation's noise can make it far too light.", "Coordinates of k are in the reciprocal axes of the conventional cell."], "caution": "The crystal's structure or ground state is in some doubt; see the notes after the results.", "values": {"electron_mass_mₑ": 7.0, "electron_masses_by_direction_mₑ": {"along c": 2.9, "along a": 15, "along b": "over 50"}, "electron_density_of_states_mass_mₑ": 13, "effective_density_of_conduction_states_at_300_K_per_cm3": 1.2e+21, "conduction_bottom_at": "zone-boundary point k = (0, 1, 0)", "distance_to_the_next_conduction_band_eV": 0.0, "hole_mass_mₑ": 3.3, "hole_masses_by_direction_mₑ": {"along b": 1.8, "along a": 3.7, "along c": 16}, "hole_density_of_states_mass_mₑ": 4.5, "effective_density_of_valence_states_at_300_K_per_cm3": 2.4e+20, "valence_top_at": "Γ", "distance_to_the_next_valence_band_eV": 0.0}, "structure": {"cell": {"a": 7.983, "b": 11.837, "c": 10.752}, "sites": [["Nb", "4a", 0, 0.2058, 0], ["C", "8b", 0.1804, 0.4459, 0.1946], ["H", "8b", 0.1637, 0.3787, 0.2625], ["H", "8b", 0.1724, 0.4709, 0.7372], ["H", "8b", 0.2019, 0.0638, 0.645], ["Se", "4a", 0, 0.4361, 0.0731], ["Cl", "4a", 0, 0.017, 0.9468], ["Cl", "4a", 0, 0.1744, 0.2142], ["Cl", "4a", 0, 0.2773, 0.7966], ["Cl", "8b", 0.211, 0.2678, 0.5038]], "relaxed_in": "r²SCAN+rVV10", "starting_structure": "a measured one from the Crystallography Open Database"}, "ground_state": {"method": "r²SCAN+rVV10", "program": "dft", "energy_above_hull_meV_per_atom": 20, "magnetic_order": "none"}, "notes_on_the_results": {"notes": ["Electrons, whose edge lies at the zone-boundary point k = (0, 1, 0): 2.86 mₑ along c, 15.3 along a and 89 along b, with a harmonic mean of 7.04. Their density-of-states mass, with all bands and valleys, is 13.0 mₑ. At the edge's own wavevector, the next band lies 0.02 eV higher. Among the states within 0.1 eV of the edge, that vertical distance falls to zero.", "The remaining notes are on the crystal's structure and ground state.", "In our tests on crystals of molecules, so narrow a gap in r²SCAN+rVV10 was typically 25 to 40% narrower than HSE06's."], "on_the_method": {"known_error": "We have no test on crystals of molecules or on bands as narrow as its electrons' and holes', whose masses depend strongly on the functional, and whose real carriers often hop as small polarons."}}, "run_times": {"this_property": ["r²SCAN+rVV10 single point with band energies, 6 runs (30 atoms, 24 k-points): from 11 s (bands at 26 k-points) to 59 s (bands at 320 k-points) on 16 vCPUs (AMD EPYC), summing to 3.5 min.", "r²SCAN+rVV10 single point with band energies (30 atoms, 24 k-points, bands at 1 k-point): 26 s on 4 vCPUs (AMD EPYC).", "BoltzTraP2, band interpolation and Boltzmann transport (30 atoms, 8 bands, 406 irreducible k-points): 10 s on 4 vCPUs (AMD EPYC).", "Together these used 59 vCPU-minutes."]}}